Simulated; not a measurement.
{"formula": "Ca2Ir2AlSn3", "space_group": "Cm", "property": "plasma frequency and Fermi velocity", "method": {"name": "r²SCAN", "program": "The DFT code and BoltzTraP2 26.3.1", "known_error": "In our tests on 28 metals, its plasma frequencies missed the measured ones by 13% in the median and were mostly too high, most of all in the magnets Fe and FeSn, at 1.7 and 2.6 times the measured."}, "notes": ["BoltzTraP2 interpolated the bands from 845 irreducible k-points. The sums over the Fermi surface are at 300 K, without spin–orbit coupling. The plasma frequency is Drude's, unscreened. All electrons are taken to have one mean free path λ, which isn't calculated. Correlations that make electrons heavier are left out."], "values": {"plasma_frequency_eV": 4.14, "rms_fermi_velocity_1e5_m_per_s": 5.86, "resistivity_times_mean_free_path_1e-16_ohm_m2": 17.7, "lowest_plasma_frequency_eV": 3.47, "highest_plasma_frequency_eV": 5.03, "resistivity_times_mean_free_path_along_best_axis_1e-16_ohm_m2": 12.7, "resistivity_times_mean_free_path_along_worst_axis_1e-16_ohm_m2": 22.5}, "structure": {"cell": {"a": 10.823, "b": 4.293, "c": 7.433, "beta": 89.81}, "sites": [["Ca", "2a", 0, 0, 0], ["Ca", "2a", 0.1312, 0, 0.5213], ["Ir", "2a", 0.2713, 0, 0.9924], ["Ir", "2a", 0.8449, 0, 0.5031], ["Al", "2a", 0.7328, 0, 0.8082], ["Sn", "2a", 0.4132, 0, 0.2968], ["Sn", "2a", 0.42, 0, 0.7044], ["Sn", "2a", 0.7026, 0, 0.2007]], "relaxed_in": "r²SCAN", "starting_structure": "a calculated one from the Open Quantum Materials Database"}, "ground_state": {"method": "r²SCAN", "program": "dft", "energy_above_hull_meV_per_atom": 91, "magnetic_order": "none"}, "notes_on_the_results": {"notes": ["The plasma frequency is 5.03 eV along b, 3.76 at 5° from the normal to the ab plane and 3.47 at 5° from a, with a root mean square of 4.14. On their own k-mesh, these sums have 0.41 states per eV and atom at the Fermi level.", "The resistivity times λ is 12.7 × 10⁻¹⁶ Ω m² along b, 21.9 at 13° from c and 22.5 at 13° from the normal to the bc plane, with a harmonic mean of 17.7."]}, "run_times": {"this_property": ["r²SCAN single point with band energies, 5 runs (8 atoms, 288 k-points): from 10 s (bands at 134 k-points) to 45 s (bands at 320 k-points) on 16 vCPUs, summing to 2.4 min.", "BoltzTraP2, band interpolation and Boltzmann transport, 3 runs (8 atoms): from 5 s (4 bands, 134 irreducible k-points) to 9 s (5 bands, 845 irreducible k-points) on 4 vCPUs (Intel Xeon), summing to 22 s.", "Together these used 39 vCPU-minutes."]}}